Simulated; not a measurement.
{"formula": "Sr2Cu2ZnO2S2", "space_group": "I4/mmm", "property": "surface energy and band edges", "of": {"face": "(0 0 1)", "terminations": ["half a plane of S, with 2 Cu at 1.36 Å beneath it as cut", "half a plane of S, with Sr at 1.45 Å beneath it as cut"]}, "method": {"name": "r²SCAN on a slab, with HSE06 for the band edges that are marked so", "program": "dft", "known_error": "In our tests on ten faces, ionisation energies were on average 0.4 eV off in HSE06 and 0.8 in r²SCAN, and up to 1.1 and 1.7 too low (MgO), and seven faces' affinities 0.3 and 0.4 eV off on average, and up to 0.9 and 1.2; the surface energy is untested."}, "notes": ["The band edges are the crystal's own, and leave out the face's states in the gap, which either side may hold.", "The cut leaves half of one plane on each side, and a face that ends in a whole plane can have very different values.", "The slab's two sides differ, so its energy and stress are their means, and any pair of numbers is in the order of the terminations.", "The slab is bare and stoichiometric. A learned potential (PET-OMat) chose its cut and starting positions, from which r²SCAN relaxed it, with its middle held. A reconstruction may have been missed.", "The remaining notes are on the crystal's structure and ground state.", "r²SCAN puts Cu's and Ag's filled d levels too high, so such a compound's gap is typically 0.6 to 1.1 eV too narrow, and can close."], "values": {"mean_surface_energy_J_per_m2": 0.95, "ionisation_energy_eV": [6.13, 4.21], "electron_affinity_eV": [4.85, 2.93], "ionisation_energy_hse06_eV": [7.0, 4.95], "electron_affinity_hse06_eV": [4.7, 2.66], "filled_surface_states_above_valence_top_eV": 0.19, "empty_surface_states_below_conduction_bottom_eV": 0.33, "mean_tensile_surface_stress_averaged_over_directions_N_per_m": -0.5, "outer_atoms_move_out_from_slab_middle_A": [{"S": 0.02}, {"S": -0.31}]}, "structure": {"cell": {"a": 3.99, "c": 17.769}, "sites": [["Sr", "4e", 0, 0, 0.4081], ["Cu", "4d", 0, 0.5, 0.25], ["Zn", "2a", 0, 0, 0], ["O", "4c", 0, 0.5, 0], ["S", "4e", 0, 0, 0.1737]], "relaxed_in": "r²SCAN", "starting_structure": "a calculated one from the Materials Project", "slab": {"atoms": 54, "thickness_A": 26.7, "surface_cell": {"a": 5.64, "b": 5.64, "gamma": 90.0}}}, "ground_state": {"method": "r²SCAN", "program": "dft", "energy_above_hull_meV_per_atom": 76, "magnetic_order": "none"}, "notes_on_the_results": {"notes": ["The cut breaks 12.6 Cu–S (2.41 Å) and 12.6 Sr–S (3.17 Å) bonds per nm², besides 3.1 Zn–S (3.09 Å) contacts, for the two new faces together.", "Another cut of this face gives 0.94 J/m²."]}, "run_times": {"this_property": ["The learned potential PET-OMat, first guess at the structure, which DFT may not use (9 atoms): 7 s on 4 vCPUs (AMD EPYC).", "The learned potential PET-OMat, screening and relaxations of candidate slabs, 4 runs (at most 128 atoms): from 45 s (1 face) to 6.2 min (13 faces) on 16 vCPUs (Intel Xeon), summing to 10 min.", "r²SCAN single point, 13 runs (cell with vacuum): from 20 s (54 atoms, 4 k-points) to 5.2 min (90 atoms, 12 k-points) on 16 vCPUs (Intel Xeon), summing to 15 min.", "r²SCAN single point, 15 runs: from 11 s (9 atoms, 108 k-points) to 90 s (27 atoms, 18 k-points, cell with vacuum) on 4 vCPUs (Intel Xeon), summing to 9.1 min.", "r²SCAN relaxation in a fixed cell, 12 runs (cell with vacuum): from 9 s (18 atoms, 25 k-points, 4 steps) to 99 s (54 atoms, 10 k-points, 5 steps) on 16 vCPUs (Intel Xeon), summing to 11 min.", "r²SCAN single point with band energies, 6 runs (cell with vacuum): from 43 s (27 atoms, 36 k-points, bands at 39 k-points) to 3.1 min (108 atoms, 6 k-points, bands at 15 k-points) on 16 vCPUs (Intel Xeon), summing to 13 min.", "r²SCAN single point with band energies, 2 runs (9 atoms, bands at 1 k-point): 6 s (64 k-points) and 8 s (147 k-points) on 4 vCPUs (Intel Xeon).", "HSE06 single point with band energies (9 atoms, 147 k-points, bands at 1 k-point): 19 s on 16 vCPUs (Intel Xeon).", "HSE06 single point, 6 runs (cell with vacuum): from 29 s (18 atoms, 16 k-points) to 5.5 min (72 atoms, 4 k-points) on 16 vCPUs (Intel Xeon), summing to 15 min.", "Together these used 17 vCPU-hours.", "These runs were for 6 cuts of its faces together."]}}